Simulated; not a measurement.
{"formula": "DyAgSe2", "space_group": "I4_1md", "property": "band gap under pressure", "method": {"name": "r²SCAN, from cells of slightly less and more volume with the shape and atoms relaxed, at 0 K", "program": "our DFT code", "known_error": "In our tests of r²SCAN on nine mostly stiff crystals without moments, the gap's dE/d ln V was on average 1.0 eV from the measured one and its dE/dP 7 meV per GPa, though a soft crystal's error per GPa can be many times that; none of those tests used our PAW files with 4f in the core."}, "notes": ["With 4f held in the core, the band edges are those of the other electrons, and the real crystal may have a 4f level between them.", "The remaining notes are on the crystal's structure and ground state.", "A real form can lie above another if it is made at high pressure or temperature. DFT can also misrank two forms, as r²SCAN puts rutile above anatase, and hcp Co above bcc.", "Dy is calculated as trivalent, with its 4f electrons held in the core, so their moment and levels are left out. Its PAW file is pslibrary's, regenerated with an added f projector that was set by agreement with VASP.", "r²SCAN puts Cu's and Ag's filled d levels too high, so such a compound's gap is typically 0.6 to 1.1 eV too narrow, and can close."], "caution": "Some of these results are doubtful; see the notes after them.", "values": {"gap_slope_with_pressure_meV_per_GPa": 4.7, "gap_slope_with_log_volume_eV": -0.25, "least_direct_gap_slope_with_log_volume_eV": null, "hydrostatic_bulk_modulus_GPa": 53.7}, "structure": {"cell": {"a": 5.655, "c": 12.314}, "sites": [["Ag", "4a", 0, 0, 0], ["Dy", "4a", 0, 0, 0.4644], ["Se", "4a", 0, 0, 0.2303], ["Se", "4a", 0, 0, 0.6951]], "relaxed_in": "r²SCAN", "starting_structure": "a calculated one from the Materials Project"}, "ground_state": {"method": "r²SCAN", "program": "our DFT code", "energy_above_hull_meV_per_atom": 37, "band_gap_eV": 0.98, "magnetic_order_without_4f_moments": "none"}, "notes_on_the_results": {"notes": ["With 2% less and more volume (steps of 0.02 in ln V), and the shape and atoms relaxed, the pressure changes by +1.09 and −1.06 GPa, which is a bulk modulus of 53.7 GPa. Each 1% of volume changes a by 0.14% and c by 0.71%.", "The r²SCAN gap changes by +6 meV when squeezed and by −4 meV when stretched, so dE/d ln V is −0.25 eV and dE/dP is 4.7 meV per GPa.", "The least direct gap changes by +125 meV when squeezed and by −101 meV when stretched. Those make no single slope. The squeezed side alone gives a dE/d ln V of −6.27 eV and the stretched side −5.04, and neither counts as a result.", "A small strain leads to a lower energy, so the structure may be unstable, and these results are for it with its symmetry kept.", "A slope of under 1 eV in the volume is within the method's error, so even its sign is unsure.", "The remaining notes are on the crystal's structure and ground state.", "The crystal lies 37 meV per atom above another structure of this formula, one built by analogy with a form of DyAgTe₂, in space group P-42_1m."]}, "run_times": {"this_property": ["Our DFT code, r²SCAN relaxation in a fixed cell, 7 runs (8 atoms, 200 k-points): from 18 s (1 step) to 49 s (4 steps) on 4 vCPUs, summing to 3.5 min.", "Our DFT code, r²SCAN single point with band energies, 3 runs (8 atoms, 75 k-points, bands at 38 k-points): 13 to 16 s each on 4 vCPUs (AMD EPYC), summing to 43 s.", "Together these used 17 vCPU-minutes."]}}